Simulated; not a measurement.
{"formula": "LaCrSb3", "space_group": "Pbcm", "property": "orbital make-up of the electronic states", "method": {"name": "r²SCAN+rVV10, with Löwdin's projections of the states", "program": "our DFT code", "known_error": "In our tests on 61 crystals, our DFT code and VASP agreed within 0.05 eV on a centre and 1 point on a share nine times in ten, but another choice of orbitals often changes a share by 10 to 60% of itself, and typically moves a centre by 0.1 eV, or by 0.3 for an early metal's d and 0.7 for a metal's p."}, "notes": ["Our DFT code projects the states on free atoms' orbitals, made orthogonal by Löwdin's method, and our own script averages over energy, so counts and shares are approximate.", "A shell's centre is the mean energy of the middle 80% of its filled states, over all its element's atoms, and its marks are the means around their 10% and 90% points. Its count includes its share of the bonds, so a formally empty shell has one too.", "Energies are from the Fermi level, and states are counted down to −12 eV, or −17 for La 5d, Cr 3d, Sb 5s and Sb 5p. A shell may have gaps between its marks, so its centre is a mean and needn't be a level. Weight in a distant band can pull a mark far out, and the centre too.", "Densities of states are of both spins, and are converged to about 5%, except beside narrow peaks and in dips. Those at the Fermi level are averaged over about 0.1 eV, so beside a steep edge they take in its tail.", "The rest of the states lies in shells that aren't named, such as most elements' outer s, or in no orbital, as between the atoms. Most metals' empty p shells aren't projected on, so their neighbours' counts and shares take in part of that weight.", "The d shell of La is wide enough to take in part of the neighbours' states, so its weight in the filled states and at the Fermi level can be too high.", "The f shell of La is empty in the free atom, so its count is mixed in from other states, and its weight in the filled states and at the Fermi level depends much on the projection.", "These states are calculated without spin–orbit coupling, which would split Sb 5p.", "The remaining notes are on the crystal's structure and ground state.", "r²SCAN puts the magnetic metals Cr, Fe and Co too low in energy beside many of their compounds, so one that has been made can seem unstable, most of all where that element is among its competing phases.", "r²SCAN+rVV10 can give a metal moments that are too large, or that the real one lacks, and can choose the wrong order."], "caution": "The crystal's structure or ground state is in some doubt; see the notes after the results.", "values": {"filled_shells": {"La 5d": {"electrons_per_atom": 2.2, "centre_eV": -2.79, "lower_mark_eV": null, "upper_mark_eV": -0.8}, "La 4f": {"electrons_per_atom": 0.2, "centre_eV": -1.68, "lower_mark_eV": -5.1, "upper_mark_eV": -0.3}, "Cr 3d": {"electrons_per_atom": 5.0, "centre_eV": -2.14, "lower_mark_eV": -4.2, "upper_mark_eV": -0.8}, "Sb 5s": {"electrons_per_atom": 1.6, "centre_eV": -9.41, "lower_mark_eV": -11.0, "upper_mark_eV": -5.7}, "Sb 5p": {"electrons_per_atom": 3.4, "centre_eV": -2.84, "lower_mark_eV": -5.6, "upper_mark_eV": -1.0}}, "states_at_the_fermi_level_per_eV_per_atom": 0.43, "mean_states_per_eV_per_atom_in_ranges_from_the_fermi_level": {"−1.5 to 0 eV": 0.56, "−0.3 to 0 eV": 0.35, "0 to 0.3 eV": 0.45, "0 to 1.5 eV": 0.54}, "shares_at_the_fermi_level_percent": {"Sb 5p": 44, "Cr 3d": 25, "La 5d": 17, "Sb 5s": 5, "La 4f": 4, "the rest": 4}, "states_at_the_fermi_level_per_eV_per_atom_of_its_element": {"La 5d": 0.37, "La 4f": 0.091, "Cr 3d": 0.54, "Sb 5s": 0.038, "Sb 5p": 0.31}}, "structure": {"cell": {"a": 13.405, "b": 6.248, "c": 6.183}, "sites": [["La", "4d", 0.1904, 0.004, 0.25], ["Cr", "4c", 0.5901, 0.25, 0], ["Sb", "4c", 0.9987, 0.25, 0], ["Sb", "4d", 0.2814, 0.5006, 0.25], ["Sb", "4d", 0.4356, 0.1083, 0.25]], "relaxed_in": "r²SCAN+rVV10", "starting_structure": "a calculated one from the Materials Project"}, "ground_state": {"method": "r²SCAN+rVV10", "program": "our DFT code", "energy_above_hull_meV_per_atom": 25, "magnetic_order": "antiferromagnetic"}, "notes_on_the_results": {"notes": ["Part of La 5d lies far down, among the s bands, which pull its lower mark down to −8.4 eV, so that isn't given as a value.", "Within 1.5 eV of the Fermi level the density of states, per eV and atom and averaged over about 0.1 eV, is highest (0.96) at −1.30 eV. Within 1.5 eV of the Fermi level it is lowest (0.34) at −0.20 eV.", "The remaining notes are on the crystal's structure and ground state.", "In its magnetic order, a distortion shifts atoms by up to 0.08 Å, which is averaged out in the structure that is given."]}, "run_times": {"this_property": ["Our DFT code, r²SCAN+rVV10 single point with density of states (40 atoms, 96 k-points, 396-point k-mesh for the density of states, spin-polarised): 17 min on 16 vCPUs (AMD EPYC)."]}}